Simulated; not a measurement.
{"conductor": "Rh (fcc)", "boundary": "Σ5 (310)[001] symmetric tilt boundary", "disorientation_deg": 36.9, "guest": "F", "series": ["The resistance that guests add to the Σ5 (310)[001] symmetric tilt boundary of Rh (fcc)", "The resistance that F adds to conductors' grain boundaries"], "method": "Landauer transmission at zero bias between two semi-infinite perfect crystals, from plane-wave PAW DFT in our DFT code, in r²SCAN, PBEsol and LAK (the meta-GGA of Lebeda, Aschebrock and Kümmel), all on one structure. The junction's potential comes from a slab of 317 atoms, with about 15 Å or more of each crystal, k-points that span 38 Å or more, a Gaussian smearing of 0.1 eV and no search for lower electronic states. Each crystal's potential comes from a bulk run of its own. The plane waves fade out smoothly around 570 eV in r²SCAN, 510 eV in PBEsol and 570 eV in LAK. The conductance per area, G, is averaged over the electrons' energies at 300 K, with the atoms at rest, and is summed over 151 inequivalent k-points in r²SCAN, which the program refined. With G₁ and G₂ the perfect crystals' ballistic conductances, the specific resistance is 1/G − (1/G₁ + 1/G₂)/2, a formula that takes the arriving electrons' directions to be randomised. 1 fΩ m² is 10⁻¹⁵ Ω m². Those sizes and methods are of the cell with 1.09 guests per nm². The clean boundary has the same cutoffs, in its own repeat.", "structure_found_by": "The clean boundary is flat, ordered and at 0 K. 3,467 trials on interatomic potentials, ranked by the learned potential PET-MAD, proposed its forms. r²SCAN relaxed the best in a periodic bicrystal, whose boundaries are about 12 Å apart, and this is the lowest that ended soundly, or the simplest that ties with it. It was then set between two perfect crystals at r²SCAN's lattice, which were held at the offset of that bicrystal's grains, and r²SCAN relaxed the 18 Å between them again, in a slab with about 7 Å or more of each. At 1.09 guests per nm², a learned potential proposed the guest's sites, r²SCAN relaxed 7 of them, and the lowest sound one was taken. Every cell was relaxed as a bicrystal with guests at one of its two boundaries, whose grains could part and slide, and then between perfect crystals as the clean one was. The guests are an ordered array, and not a random one. The dilute guest had no moment over 0.1 μB, so no cell has spin.", "tests": "On 15 ordered grain boundaries in 11 conductors, 25 Å of each crystal in the slab changed the resistance by at most 0.5%. Relaxing a region about 10 Å thicker around each of those boundaries changed its resistance by at most 2%. As a second code, SIESTA with TBtrans repeated 200 of our smaller ordered boundaries in PBEsol, on the same structures and by the same formula. Of those, 95 had a guest, and 183 were drawn at random. It gave no result on 2 more. Our DFT code's whole resistance differed from SIESTA's by a median 1.3%, and by at most 20%. In seven null tests, in which the guest was the host's own atom in a shaken supercell, the resistance came within 1.5% of the clean boundary's, and our margin for a real change is twice that. Without the refined run, what the guests add in the main method moved by a median 0.2% of the clean boundary's resistance, and by at most 3%, in 51 cells of 19 cases. A null test at copper's coherent twin was then 3.6% off, so without that run the margin is 7% at a boundary that reflects under a tenth.", "lab_check": "We found no usable measurement of what a known amount of an impurity adds to a boundary's resistance. On elemental metals' clean boundaries this method missed its lab check, as in earlier studies, since real polycrystals resisted up to several times as much.", "the_dilute_site": {"about": "In r²SCAN, PBEsol and RPBE, on r²SCAN's structures, scaled to each method's lattice, at a fixed length and at 0 K. A negative energy favours the boundary over the guest's lowest site in the bulk. In 20 tests, twice the area moved such an energy by about 0.04 eV on average (3 to 6% of the mean size), and by 0.2 eV at most. The lab check above isn't of these energies.", "sort": "an added atom", "distance_from_the_boundary's_plane_A": 1.07, "segregation_energy_eV": {"r²SCAN": -1.51, "PBEsol": -1.56, "RPBE": -1.33}}, "by_coverage": [{"guests_per_nm2": 1.09, "guests'_spacing_along_their_rows_and_between_those_A": [9.7, 9.5], "doubts": ["Some of these results are doubtful; see the notes after them."], "results": {"r²SCAN": {"specific_resistance_fOhm_m2": 0.498, "conductance_per_fOhm_m2": 1.086, "perfect_crystal's_ballistic_conductance_per_fOhm_m2": 2.37, "percent_of_channels_reflected": 54.1, "program's_estimate_of_the_k_sum's_error_in_the_conductance_percent": 0.9}, "PBEsol": {"specific_resistance_fOhm_m2": 0.51, "conductance_per_fOhm_m2": 1.069, "perfect_crystal's_ballistic_conductance_per_fOhm_m2": 2.35, "percent_of_channels_reflected": 54.5, "program's_estimate_of_the_k_sum's_error_in_the_conductance_percent": 0.9}, "LAK": {"specific_resistance_fOhm_m2": 0.484, "conductance_per_fOhm_m2": 1.106, "perfect_crystal's_ballistic_conductance_per_fOhm_m2": 2.38, "percent_of_channels_reflected": 53.6, "program's_estimate_of_the_k_sum's_error_in_the_conductance_percent": 0.8}}, "clean_boundary's_specific_resistance_fOhm_m2": {"r²SCAN": 0.525, "PBEsol": 0.543, "LAK": 0.502}, "added_resistance_fOhm_m2": {"r²SCAN": -0.027, "PBEsol": -0.033, "LAK": -0.018}, "added_as_percent_of_the_clean": {"r²SCAN": -5, "PBEsol": -6, "LAK": -4}, "agreement": "All 3 methods with a value have it lower the resistance, by 4% to 6%.", "in_r²SCAN": {"guest's_neighbours_within_1.25_times_its_shortest_bonds_A": {"Rh": [2.07, 2.2, 2.21, 2.52, 2.64, 2.64]}, "widening_over_the_clean_boundary_A": 0.08, "grains'_slide_from_the_start_A": 0.1, "largest_change_in_a_distance_under_3.5_A_from_the_start_A": 0.09, "guest's_Bader_charge_e": -0.69}, "notes_on_the_results": {"doubts": ["In r²SCAN and PBEsol and LAK this cell or the clean one lacks the second, refined self-consistent run, so their difference is less sure.", "In the transmission's longer slab r²SCAN leaves a force of 0.12 eV/Å on a relaxed atom."]}}], "the_boundary": {"about": "In r²SCAN, for the clean boundary in the periodic bicrystal. A bond joins atoms within 3.24 Å. An atom is disturbed if its neighbours lie, as a root mean square, over a tenth of the shortest bond from their places in either grain.", "lattice_constants_A": [3.801, 3.801, 3.801], "energy_J_m2": 1.458, "excess_volume_A3_per_A2": 0.35, "repeat's_area_A2": 22.8, "the_boundary's_plane_is": "a glide plane", "disturbed_atoms_per_nm2": 35.0, "net_bonds_missing_per_nm2": 26.3, "shortest_distances_A": {"bicrystal": {"Rh–Rh": 2.45}, "bulk": {"Rh–Rh": 2.69}}}, "structure_at_1.09_guests_per_nm2": {"guest's_place_among_the_atoms_between_counted_from_0": 52, "repeat_in_the_plane_A": [[7.6012, 6.0093, 0.0], [-7.6012, 6.0093, 0.0]], "lower_crystal": {"fills_the_heights_below_A": 2.58, "vectors_A": [[-3.8006, 0.0, 0.0], [0.0, -6.0093, 0.0], [1.9003, -1.8028, 0.6009]], "atoms_A": [["Rh", -0.002, 10.511, 5.885]]}, "atoms_between_A": [["Rh", -1.9, 1.495, 2.888], ["Rh", -1.901, 7.504, 2.884], ["Rh", 1.897, 7.504, 2.884], ["Rh", 1.896, 1.495, 2.888], ["Rh", -0.002, 11.707, 3.485], ["Rh", -0.002, 5.701, 3.482], ["Rh", 3.804, 5.702, 3.481], ["Rh", -3.808, 5.702, 3.481], ["Rh", 1.896, 9.908, 4.085], ["Rh", 1.903, 3.901, 4.082], ["Rh", -1.9, 9.908, 4.085], ["Rh", -1.907, 3.901, 4.082], ["Rh", 3.802, 8.104, 4.685], ["Rh", -3.806, 8.104, 4.685], ["Rh", -0.002, 8.1, 4.679], ["Rh", -0.002, 2.085, 4.689], ["Rh", 5.7, 6.307, 5.285], ["Rh", -1.915, 6.316, 5.277], ["Rh", 1.911, 6.316, 5.277], ["Rh", -5.704, 6.307, 5.285], ["Rh", -0.002, 4.505, 5.851], ["Rh", 3.808, 4.492, 5.882], ["Rh", -3.812, 4.492, 5.882], ["Rh", -0.002, 10.503, 5.888], ["Rh", 1.9, 2.694, 6.499], ["Rh", -1.904, 2.694, 6.499], ["Rh", -1.897, 8.708, 6.5], ["Rh", 1.893, 8.708, 6.5], ["Rh", -0.002, 6.915, 7.081], ["Rh", -3.8, 6.904, 7.086], ["Rh", 3.796, 6.904, 7.086], ["Rh", -0.002, 0.898, 7.125], ["Rh", 1.894, 5.114, 7.638], ["Rh", -1.898, 5.114, 7.638], ["Rh", 5.711, 5.116, 7.684], ["Rh", -5.715, 5.116, 7.684], ["Rh", -0.002, 3.336, 8.202], ["Rh", 3.804, 3.296, 8.283], ["Rh", -3.808, 3.296, 8.283], ["Rh", -0.002, 9.305, 8.301], ["Rh", -1.899, 7.491, 8.924], ["Rh", 1.895, 7.491, 8.924], ["Rh", -5.693, 7.494, 8.93], ["Rh", 5.689, 7.494, 8.93], ["Rh", -0.002, 5.745, 9.474], ["Rh", 3.777, 5.685, 9.491], ["Rh", -3.781, 5.685, 9.491], ["Rh", -0.002, 11.731, 9.542], ["Rh", 1.961, 3.92, 9.989], ["Rh", -1.965, 3.92, 9.989], ["Rh", -1.908, 9.874, 10.002], ["Rh", 1.903, 9.874, 10.002], ["F", -0.002, 3.238, 10.725], ["Rh", -3.803, 8.114, 10.802], ["Rh", 3.799, 8.114, 10.802], ["Rh", -0.002, 8.126, 10.836], ["Rh", -5.59, 6.122, 11.223], ["Rh", 5.586, 6.122, 11.223], ["Rh", -1.904, 6.214, 11.228], ["Rh", 1.9, 6.214, 11.228], ["Rh", -0.002, 1.513, 11.878], ["Rh", -1.907, 9.341, 12.401], ["Rh", 1.903, 9.341, 12.401], ["Rh", 2.01, 3.378, 12.431], ["Rh", -2.014, 3.378, 12.431], ["Rh", -0.002, 11.198, 12.847], ["Rh", -0.002, 5.297, 12.885], ["Rh", 3.795, 5.246, 12.91], ["Rh", -3.799, 5.246, 12.91], ["Rh", -5.677, 7.04, 13.577], ["Rh", 5.672, 7.04, 13.577], ["Rh", -1.902, 7.033, 13.587], ["Rh", 1.898, 7.033, 13.587], ["Rh", -0.002, 8.818, 14.116], ["Rh", -0.002, 2.891, 14.128], ["Rh", -3.779, 8.839, 14.142], ["Rh", 3.775, 8.839, 14.142], ["Rh", 5.709, 4.628, 14.712], ["Rh", -5.713, 4.628, 14.712], ["Rh", 1.899, 4.639, 14.732], ["Rh", -1.904, 4.639, 14.732], ["Rh", -0.002, 0.441, 15.326], ["Rh", -3.803, 6.444, 15.336], ["Rh", 3.799, 6.444, 15.337], ["Rh", -0.002, 6.429, 15.351], ["Rh", -1.899, 8.245, 15.952], ["Rh", 1.894, 8.245, 15.952], ["Rh", 1.897, 2.24, 15.954], ["Rh", -1.901, 2.24, 15.954], ["Rh", -0.002, 10.035, 16.533], ["Rh", 3.804, 4.034, 16.544], ["Rh", -3.809, 4.034, 16.544], ["Rh", -0.002, 4.027, 16.552], ["Rh", 5.705, 5.837, 17.121], ["Rh", -5.709, 5.837, 17.121], ["Rh", 1.889, 5.832, 17.145], ["Rh", -1.894, 5.832, 17.145], ["Rh", -3.803, 7.629, 17.736], ["Rh", 3.799, 7.629, 17.736], ["Rh", -0.002, 7.63, 17.746], ["Rh", -0.002, 1.622, 17.739], ["Rh", 1.9, 3.436, 18.349], ["Rh", 1.898, 9.445, 18.346], ["Rh", -1.902, 9.445, 18.346], ["Rh", -1.905, 3.436, 18.349], ["Rh", -0.002, 5.234, 18.956], ["Rh", -0.002, 11.235, 18.936], ["Rh", 3.801, 5.231, 18.936], ["Rh", -3.805, 5.231, 18.936], ["Rh", -1.907, 7.038, 19.549], ["Rh", 5.7, 7.033, 19.543], ["Rh", 1.903, 7.038, 19.549], ["Rh", -5.704, 7.033, 19.543], ["Rh", -3.804, 8.837, 20.134], ["Rh", 3.8, 8.837, 20.134], ["Rh", -0.002, 8.836, 20.136], ["Rh", -0.002, 2.823, 20.132]], "upper_crystal": {"fills_the_heights_above_A": 20.446, "vectors_A": [[3.8006, 0.0, 0.0], [0.0, 6.0093, 0.0], [-1.9003, 1.8028, 0.6009]], "atoms_A": [["Rh", -3.803, 7.637, 17.742]]}}, "run_times": ["r²SCAN relaxation between two leads, in our DFT code (54 atoms): 8 s on one H200.", "r²SCAN relaxation of a bicrystal and its third vector, in our DFT code, 2 runs (152 to 153 atoms): 188 to 775 s each on 32 vCPUs (AMD EPYC 9755).", "r²SCAN relaxation between two leads, in our DFT code (213 atoms): 935 s on 32 vCPUs (AMD EPYC 9755).", "r²SCAN transmission in our DFT code (317 atoms): 435 s on one H100.", "PBEsol transmission in our DFT code (317 atoms): 502 s on one H100.", "LAK transmission in our DFT code, 2 runs (80 to 317 atoms): 40 to 380 s each on one H100.", "r²SCAN transmission in our DFT code (80 atoms): 442 s on 32 vCPUs (AMD EPYC).", "PBEsol transmission in our DFT code (80 atoms): 265 s on 32 vCPUs (AMD EPYC)."]}